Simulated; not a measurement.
{"formula": "WMoTe2Se2", "space_group": "P3m1", "property": "spin–orbit splittings at the band edges", "method": {"name": "r²SCAN with spin–orbit coupling", "program": "The DFT code for the states' shares on the atoms", "known_error": "In our tests on 11 semiconductors with no atom heavier than tellurium, r²SCAN's split-off energies were typically 5% under the measured ones (in Carrier and Wei, arXiv:cond-mat/0403409), while its gaps are usually too narrow, and its spin splittings have had only one test against measurement (Sakano et al., arXiv:1205.3005)."}, "notes": ["The bands, and so the gap, were made self-consistent with spin–orbit coupling, with no atom moved.", "The remaining notes are on the crystal's structure and ground state.", "The ground state's two gaps alone don't show whether spin–orbit coupling has inverted the bands.", "With spin–orbit coupling a gap in r²SCAN+rVV10 is usually too narrow, unless the bands are inverted, so it needn't be nearer the real one than the gap without."], "caution": "Some of these results are doubtful; see the notes after them.", "structure": {"cell": {"a": 3.415, "c": 27.367}, "sites": [["W", "1a", 0, 0, 0], ["W", "1a", 0, 0, 0.4855], ["Mo", "1b", "1/3", "2/3", 0.2361], ["Mo", "1b", "1/3", "2/3", 0.7497], ["Te", "1a", 0, 0, 0.6823], ["Te", "1a", 0, 0, 0.817], ["Te", "1b", "1/3", "2/3", 0.4179], ["Te", "1b", "1/3", "2/3", 0.5531], ["Se", "1a", 0, 0, 0.1769], ["Se", "1a", 0, 0, 0.2954], ["Se", "1b", "1/3", "2/3", 0.0594], ["Se", "1b", "1/3", "2/3", 0.9406]], "relaxed_in": "r²SCAN+rVV10", "starting_structure": "a calculated one from the Alexandria database"}, "values": {"r²SCAN_gap_without_the_coupling_eV": 0.39, "r²SCAN_gap_with_the_coupling_eV": 0.17, "valence_top_at": "K", "conduction_bottom_at": "K", "valence_spin_splitting_meV": 470, "conduction_spin_splitting_meV": 18}, "ground_state": {"method": "r²SCAN+rVV10", "program": "dft", "energy_above_hull_meV_per_atom": 53, "magnetic_order": "none"}, "notes_on_the_results": {"notes": ["In so narrow a gap the coupling may have inverted the bands, which this calculation doesn't check.", "Without the coupling, neither edge is a threefold level that lies clear of the other bands, so no split-off energy is given.", "Spins at the valence edge: the band's two branches lie 469 meV apart, with their spins along [0 0 1]. The second branch is taken as the nearest level with an opposed spin that has over half in common with the edge (here 95%). That is the sum, over the atoms, of the smaller of the two states' shares on each, from a further run that projected them on atomic orbitals. A nearer level with an opposed spin lies 239 meV lower than the edge, but has only 11% in common with it by their shares on the atoms, and so is taken as another band's. The splitting includes any repulsion from that band. The edge is a valley away from the k-points at which time reversal makes them meet, so it has no linear coefficient.", "Spins at the conduction edge: the band's two branches lie 18 meV apart, with their spins along [0 0 1]. The edge is a valley away from the k-points at which time reversal makes them meet, so it has no linear coefficient.", "The remaining notes are on the crystal's structure and ground state.", "Another structure of this formula, one from the Materials Project in space group P-3m1, lies 19 meV per atom below the crystal.", "In r²SCAN+rVV10, a gap as narrow as this crystal's is often half the real one, or less."]}, "run_times": {"this_property": ["r²SCAN single point, 2 runs (12 atoms): 8 s (49 k-points) and 33 s (144 k-points) on 4 vCPUs.", "r²SCAN single point with band energies (12 atoms, 144 k-points, bands at 65 k-points): 12 s on 16 vCPUs (AMD EPYC).", "r²SCAN single point with band energies (12 atoms, 144 k-points, bands at 23 k-points): 23 s on 4 vCPUs (AMD EPYC).", "r²SCAN+SOC single point with band energies (12 atoms, 64 k-points, with a search for the band edges over many further k-points): 44 s on 16 vCPUs (Intel Xeon).", "r²SCAN+SOC single point with band energies (12 atoms, 64 k-points, bands at 3 k-points): 2.9 min on 4 vCPUs (Intel Xeon).", "Together these used 31 vCPU-minutes."]}}